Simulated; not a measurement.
{"formula": "Si3N4", "space_group": "Fd-3m", "property": "surface energy and band edges", "of": {"face": "(1 0 0)", "terminations": ["Si2N4, with Si at 0.97 Å beneath it as cut", "Si, with Si2N4 at 0.97 Å beneath it as cut"]}, "method": {"name": "r²SCAN on a slab", "program": "dft"}, "notes": ["The cut breaks 20.1 Si–N (1.77 to 1.88 Å) bonds per nm², for the two new faces together.", "The slab's two sides differ, so its energy and stress are their means, and any pair of numbers is in the order of the terminations.", "The slab is bare and stoichiometric. A learned potential (PET-OMat) chose its cut.", "The remaining notes are on the crystal's structure and ground state.", "The gap in r²SCAN is typically 20 to 30% too narrow, by our tests."], "caution": "Some of these results are doubtful; see the notes after them.", "structure": {"origin_choice": 2, "cell": {"a": 7.73}, "sites": [["Si", "8a", 0.125, 0.125, 0.125], ["Si", "16d", 0.5, 0.5, 0.5], ["N", "32e", 0.2574, 0.2574, 0.2574]], "relaxed_in": "r²SCAN", "starting_structure": "a calculated one from the Open Quantum Materials Database", "slab": {"atoms": 70, "thickness_A": 19.3, "surface_cell": {"a": 5.47, "b": 5.47, "gamma": 90.0}}}, "values": {"mean_surface_energy_J_per_m2": null, "ionisation_energy_eV": null, "electron_affinity_eV": null}, "ground_state": {"method": "r²SCAN", "program": "dft", "energy_above_hull_meV_per_atom": 161, "magnetic_order": "none"}, "notes_on_the_results": {"notes": ["As cut, the slab has an electric field inside, from a polar cut or from charge that passes between its sides, and it wasn't relaxed. Another termination of this face needn't have one. Such a field tilts a slab's levels, and makes its energy depend on its thickness. So its figures are unreliable, and none is given as a value.", "The remaining notes are on the crystal's structure and ground state.", "The crystal lies 161 meV per atom above another structure of this formula, a measured one (COD 2102550) in space group P6_3/m."], "on_the_method": {"known_error": "None applies, since it gives no value."}}, "run_times": {"this_property": ["The learned potential PET-OMat, first guess at the structure, which DFT may not use (14 atoms): 9 s on 4 vCPUs (AMD EPYC).", "The learned potential PET-OMat, screening and relaxations of candidate slabs, 3 runs (at most 128 atoms): from 2.2 min (1 face) to 4.9 min (8 faces) on 16 vCPUs (AMD EPYC), summing to 9.5 min.", "r²SCAN single point, 17 runs: from 13 s (70 atoms, 16 k-points, cell with vacuum) to 3.5 min (112 atoms, 60 k-points, cell with vacuum) on 16 vCPUs (AMD EPYC), summing to 21 min.", "r²SCAN single point, 5 runs (14 atoms): from 6 s (96 k-points) to 48 s (1,700 k-points) on 4 vCPUs (AMD EPYC), summing to 2.0 min.", "r²SCAN single point, 4 runs: from 5 s (14 atoms, 112 k-points) to 2.0 min (14 atoms, 1,680 k-points) on 4 vCPUs, summing to 3.3 min.", "r²SCAN relaxation in a fixed cell, 7 runs (cell with vacuum): from 25 s (84 atoms, 6 k-points, 7 steps) to 2.6 min (112 atoms, 28 k-points, 6 steps) on 16 vCPUs (AMD EPYC), summing to 7.8 min.", "HSE06 single point with band energies (14 atoms, 4×4×4 k-mesh, bands at 1 k-point): 16 s on 16 vCPUs (Intel Xeon).", "r²SCAN single point with band energies (14 atoms, 4×4×4 k-mesh, bands at 1 k-point): 4 s on 4 vCPUs (AMD EPYC).", "r²SCAN single point with band energies (140 atoms, 16 k-points, bands at 16 k-points, cell with vacuum): 90 s on 16 vCPUs (AMD EPYC).", "HSE06 single point, 3 runs (cell with vacuum): from 2.1 min (84 atoms, 9 k-points) to 2.9 min (84 atoms, 12 k-points) on 16 vCPUs (AMD EPYC), summing to 7.3 min.", "r²SCAN relaxation in a fixed cell (84 atoms, 9 k-points, cell with vacuum, 11 steps): 35 s on 16 vCPUs (AMD EPYC).", "Together these used 13 vCPU-hours.", "These runs were for 6 cuts of its faces together."]}}